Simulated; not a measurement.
{"formula": "Ba2FeSbS5", "space_group": "Pnma", "property": "altermagnetism and spin splitting", "method": {"name": "r²SCAN+rVV10", "program": "dft", "known_error": "Its classing of a given order agreed with a second analysis for all 137 antiferromagnets in our tests, so it is as sure as the calculated order and structure."}, "notes": ["In the calculated order, spins are opposed in half of the Fe–Fe pairs at 5.85 Å and in half at 6.21 Å. The real crystal's pattern can be another.", "The values leave out spin–orbit coupling.", "The remaining notes are on the crystal's structure and ground state.", "Without a U, the gap in r²SCAN+rVV10 of a compound with moments on an open d shell can be several times too narrow.", "r²SCAN+rVV10 can choose the wrong magnetic order, or give one to a crystal that really has none."], "values": {"is_altermagnet": false, "largest_spin_moment_within_a_sphere_μB": 3.46, "best_other_order_less_best_altermagnet_meV_per_magnetic_atom": -7.6}, "structure": {"cell": {"a": 12.098, "b": 8.846, "c": 8.905}, "sites": [["Ba", "8d", 0.1768, 0.0076, 0.1202], ["Fe", "4c", 0.4051, 0.25, 0.3282], ["Sb", "4c", 0.4781, 0.25, 0.9793], ["S", "4c", 0.0063, 0.25, 0.9665], ["S", "4c", 0.2256, 0.25, 0.3843], ["S", "4c", 0.2892, 0.25, 0.8815], ["S", "8d", 0.0544, 0.5489, 0.678]], "relaxed_in": "r²SCAN+rVV10", "starting_structure": "a measured one from the Crystallography Open Database"}, "ground_state": {"method": "r²SCAN+rVV10", "program": "dft", "energy_above_hull_meV_per_atom": 0, "magnetic_order": "antiferromagnetic"}, "notes_on_the_results": {"notes": ["It isn't an altermagnet, since a translation takes one spin's atoms to the other's, which makes the two spins' bands the same at every k-point. Of the orders that were searched, the best altermagnet lies 7.6 meV per Fe higher. That compares the best order of each sort on the structure and k-points of the search's rougher runs, and so leaves out what each gains by relaxing."]}}